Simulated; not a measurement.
{"formula": "LaNiPdSb2", "space_group": "P4/nmm", "property": "electric field gradients and quadrupole couplings", "method": {"name": "r²SCAN", "program": "our DFT code", "known_error": "In our tests on 74 crystals, 83 quadrupole couplings of various elements lay typically 10% from the measured ones, and within 25% four times in five, though small ones can be far off."}, "notes": ["The gradients are for atoms at rest. Vzz is the tensor's principal value of largest size. A coupling is the size of eQVzz/h, for the isotope's tabulated quadrupole moment Q (Stone, IAEA, INDC(NDS)-0833, 2021). A site's number counts its element's sites in the structure's order.", "Spin–orbit coupling is left out, which can move the gradients at and beside Sb. In our tests it moved some heavy elements' by next to nothing, and Bi's in Bi₂Se₃ by over half.", "The gradient at Pd is what is left of large parts that cancel. In our repeats of gradients over 0.3 × 10²¹ V/m² that passed our other checks, our DFT code's and VASP's sizes differed by over a quarter at 3 of 36 sites of Pd and 12 of 55 of Pt.", "The gradient at Ni is less sure than the known error says. In our repeats of gradients over 0.3 × 10²¹ V/m² that passed our other checks, our DFT code's and VASP's sizes differed by over a quarter at 17 of 48 sites of Ni and 12 of 44 of Ir, against 4% of all others."], "caution": "Some of these results are doubtful; see the notes after them.", "values": {"sites": {"La": {"Vzz_1e21_V_per_m2": 3.19, "asymmetry": 0.0, "isotope": "139La", "quadrupole_coupling_size_MHz": 15.9, "highest_NQR_line_MHz": 3.4}, "Ni": {"Vzz_1e21_V_per_m2": -0.83, "asymmetry": 0.0, "isotope": "61Ni", "quadrupole_coupling_size_MHz": 3.26, "highest_NQR_line_MHz": 1.63}, "Pd": {"Vzz_1e21_V_per_m2": -2.42, "asymmetry": 0.0, "isotope": "105Pd", "quadrupole_coupling_size_MHz": 38.6, "highest_NQR_line_MHz": 11.6}, "Sb1": {"Vzz_1e21_V_per_m2": -20.7, "asymmetry": 0.0, "Vzz_axis": "along c", "isotope": "121Sb", "quadrupole_coupling_size_MHz": 271, "highest_NQR_line_MHz": 81.4}, "Sb2": {"Vzz_1e21_V_per_m2": 2.28, "asymmetry": 0.0, "Vzz_axis": "along c (towards a neighbouring Pd)", "isotope": "121Sb", "quadrupole_coupling_size_MHz": 29.9, "highest_NQR_line_MHz": 8.97}}}, "structure": {"origin_choice": 2, "cell": {"a": 4.544, "c": 10.541}, "sites": [["La", "2c", 0.25, 0.25, 0.2283], ["Ni", "2a", 0.75, 0.25, 0], ["Pd", "2c", 0.25, 0.25, 0.6373], ["Sb", "2b", 0.75, 0.25, 0.5], ["Sb", "2c", 0.25, 0.25, 0.8867]], "relaxed_in": "r²SCAN", "starting_structure": "a calculated one from the Open Quantum Materials Database"}, "ground_state": {"method": "r²SCAN", "program": "our DFT code", "energy_above_hull_meV_per_atom": 61, "magnetic_order": "none"}, "notes_on_the_results": {"notes": ["By Löwdin's projections, Sb1's p orbital along the axis of Vzz holds 1.30 electrons, and the two across it 1.05 each on average; Sb2's p orbital along the axis of Vzz holds 1.24 electrons, and the two across it 1.26 each on average. These counts move charge from anions to cations, so they compare only between sites with like neighbours, and to about 0.03 electron. In our tests such counts followed large changes of a gradient, but not always those of about 10%.", "At La, Ni and Pd, a coarser mesh of k-points may change the gradient by up to a quarter, or by 0.04 × 10²¹ V/m² where it is small.", "The remaining notes are on the crystal's structure and ground state.", "The crystal lies 61 meV per atom above another structure of this formula, one from OQMD in space group P4/nmm too but with its atoms arranged differently."]}, "run_times": {"this_property": ["Our DFT code, r²SCAN single point with electric field gradients, 2 runs (10 atoms): 20 s (864 k-points) and 54 s (1,800 k-points) on 16 vCPUs (Intel Xeon).", "Our DFT code, r²SCAN single point (10 atoms, 384 k-points): 53 s on 4 vCPUs (Intel Xeon).", "Together these used 23 vCPU-minutes."]}}